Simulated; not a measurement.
{"formula": "YRuZn", "space_group": "Pnma", "property": "orbital make-up of the electronic states", "method": {"name": "r²SCAN, with Löwdin's projections of the states", "program": "our DFT code", "known_error": "In our tests on 61 crystals, our DFT code and VASP agreed within 0.05 eV on a centre and 1 point on a share nine times in ten, but another choice of orbitals often changes a share by 10 to 60% of itself, and typically moves a centre by 0.1 eV, or by 0.3 for an early metal's d and 0.7 for a metal's p."}, "notes": ["Our DFT code projects the states on free atoms' orbitals, made orthogonal by Löwdin's method, and our own script averages over energy, so counts and shares are approximate.", "A shell's centre is the mean energy of the middle 80% of its filled states, over all its element's atoms, and its marks are the means around their 10% and 90% points. Its count includes its share of the bonds, so a formally empty shell has one too.", "In our tests against measurement (in arXiv:1505.05245 and arXiv:2007.11150), r²SCAN put the d states of Zn and Cd 1.6 to 3.2 eV too high.", "Energies are from the Fermi level, and states are counted down to −12 eV, or −17 for Y 4d and Zn 3d. A shell may have gaps between its marks, so its centre is a mean and needn't be a level. Weight in a distant band can pull a mark far out, and the centre too.", "Densities of states are of both spins, and are converged to about 5%, except beside narrow peaks and in dips. Those at the Fermi level are averaged over about 0.1 eV, so beside a steep edge they take in its tail.", "The rest of the states lies in shells that aren't named, such as most elements' outer s, or in no orbital, as between the atoms. Most metals' empty p shells aren't projected on, so their neighbours' counts and shares take in part of that weight.", "The d shell of Y is wide enough to take in part of the neighbours' states, so its weight in the filled states and at the Fermi level can be too high."], "values": {"filled_shells": {"Y 4d": {"electrons_per_atom": 2.1, "centre_eV": -2.03, "lower_mark_eV": -4.8, "upper_mark_eV": -0.5}, "Ru 4d": {"electrons_per_atom": 7.8, "centre_eV": -1.48, "lower_mark_eV": -3.1, "upper_mark_eV": -0.5}, "Zn 3d": {"electrons_per_atom": 9.9, "centre_eV": -6.97, "lower_mark_eV": -7.1, "upper_mark_eV": -6.8}}, "states_at_the_fermi_level_per_eV_per_atom": 0.55, "mean_states_per_eV_per_atom_in_ranges_from_the_fermi_level": {"−1.5 to 0 eV": 1.25, "−0.3 to 0 eV": 0.68, "0 to 0.3 eV": 0.42, "0 to 1.5 eV": 0.51}, "shares_at_the_fermi_level_percent": {"Ru 4d": 52, "Y 4d": 22, "Zn 3d": 1, "the rest": 25}, "states_at_the_fermi_level_per_eV_per_atom_of_its_element": {"Y 4d": 0.36, "Ru 4d": 0.85, "Zn 3d": 0.02}}, "structure": {"cell": {"a": 6.944, "b": 4.069, "c": 7.886}, "sites": [["Y", "4c", 0.0226, 0.25, 0.1834], ["Ru", "4c", 0.274, 0.25, 0.8775], ["Zn", "4c", 0.1511, 0.25, 0.5656]], "relaxed_in": "r²SCAN", "starting_structure": "a calculated one from the Alexandria database"}, "ground_state": {"method": "r²SCAN", "program": "our DFT code", "energy_above_hull_meV_per_atom": 67, "magnetic_order": "none"}, "notes_on_the_results": {"notes": ["Within 1.5 eV of the Fermi level the density of states, per eV and atom and averaged over about 0.1 eV, is highest (1.77) at −0.75 eV. It stays above half of that from −2.28 to −0.48 eV, which reaches beyond those 1.5 eV. Within 1.5 eV of the Fermi level it is lowest (0.34) at +0.40 eV."]}, "run_times": {"this_property": ["Our DFT code, r²SCAN single point with density of states (12 atoms, 225 k-points, 1,440-point k-mesh for the density of states): 54 s on 16 vCPUs (Intel Xeon)."]}}